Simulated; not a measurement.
{"formula": "LiCaCoF6", "space_group": "C2/c", "property": "band gap and magnetic moments under pressure", "method": {"name": "r²SCAN+U (U = 2.3 eV on Co), from cells of slightly less and more volume with the shape and atoms relaxed, at 0 K", "program": "dft", "known_error": "In our tests of r²SCAN on nine mostly stiff crystals without moments, the gap's dE/d ln V was on average 1.0 eV from the measured one and its dE/dP 7 meV per GPa, though a soft crystal's error per GPa can be many times that, and those tests say nothing of a magnet's slopes."}, "notes": ["The remaining notes are on the crystal's structure and ground state.", "In our tests on five chlorides and bromides, the gap in r²SCAN with a U was up to 1.5 eV too narrow. We have tested no fluoride, whose gap may be several eV too narrow.", "r²SCAN+U can choose the wrong magnetic order, or give one to a crystal that really has none.", "With a U, an order of the d orbitals can distort a crystal far more than it really does."], "caution": "Some of these results are doubtful; see the notes after them.", "values": {"gap_slope_with_pressure_meV_per_GPa": 2.6, "gap_slope_with_log_volume_eV": -0.18, "least_direct_gap_slope_with_log_volume_eV": -0.18, "log_moment_slope_with_log_volume": 0.01, "hydrostatic_bulk_modulus_GPa": 69.3}, "structure": {"cell": {"a": 5.115, "b": 8.706, "c": 9.84, "beta": 90.2}, "sites": [["Li", "4e", 0, 0.3306, 0.25], ["Ca", "4a", 0, 0, 0], ["Co", "4e", 0, 0.6668, 0.25], ["F", "8f", 0.1446, 0.493, 0.8599], ["F", "8f", 0.1697, 0.1849, 0.8611], ["F", "8f", 0.1872, 0.1744, 0.3602]], "relaxed_in": "r²SCAN+U (U = 2.3 eV on Co)", "starting_structure": "a calculated one from the Materials Project"}, "ground_state": {"method": "r²SCAN+U", "program": "dft", "energy_above_hull_meV_per_atom": 7, "band_gap_eV": 2.49, "magnetic_order": "antiferromagnetic", "kind_of_order_is_decided_in_this_method": false}, "notes_on_the_results": {"notes": ["With 2% less and more volume (steps of 0.02 in ln V), and the shape and atoms relaxed, in the same magnetic order, the pressure changes by +1.45 and −1.32 GPa, which is a bulk modulus of 69.3 GPa. Each 1% of volume changes a by 0.32%, b by 0.33% and c by 0.35%, and the angles too.", "The r²SCAN+U gap changes by +4 meV when squeezed and by −4 meV when stretched, so dE/d ln V is −0.18 eV and dE/dP is 2.6 meV per GPa.", "The gap stays direct, so the least direct gap has nearly the same slope.", "The integral of the spin density's size, which is 0.45 μB per atom, changes by −0.01% when squeezed and by +0.01% when stretched, so d ln m/d ln V is 0.01.", "In this method a strain lowers the structure's energy, so it is mechanically unstable, and these results are for it with its symmetry kept.", "A slope of under 1 eV in the volume is within the method's error, so even its sign is unsure.", "The remaining notes are on the crystal's structure and ground state.", "The crystal's relaxation began in space group P-31c with 18 atoms in the primitive cell, and didn't keep that symmetry.", "The magnetic order is undecided, since the lowest states are too close to rank with confidence.", "The gap depends on the order: in r²SCAN+U and on the same k-points, another state, with a net moment of 4.0 μB per formula unit, has a gap that is 0.06 eV narrower."]}, "run_times": {"this_property": ["r²SCAN+U relaxation in a fixed cell, 7 runs (18 atoms, 180 k-points, spin-polarised): from 36 s (1 step) to 1.8 min (5 steps) on 16 vCPUs (Intel Xeon), summing to 9.3 min.", "r²SCAN+U single point with band energies, 3 runs (18 atoms, 180 k-points, bands at 56 k-points, spin-polarised): 36 to 74 s each on 16 vCPUs (Intel Xeon), summing to 3.0 min.", "Together these used 3.3 vCPU-hours."]}}